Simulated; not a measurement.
{"formula": "SrBi2O(BO3)2", "space_group": "P6_3/m", "property": "refractive index and optical absorption", "method": {"name": "r²SCAN+rVV10 by independent particles, moved to HSE06's gap, without excitons, local fields, phonons or spin–orbit coupling", "program": "dft", "known_error": "In our tests on 54 crystals with direct gaps over 1.2 eV, it missed the refractive index measured below the gap by 3% on average, while Abbe numbers were about a quarter too high, and absorption near the edge was often only half the measured."}, "notes": ["The onsets share the error of HSE06's gap. In our tests on 56 compounds of Tl, Pb or Bi, HSE06 without spin–orbit coupling missed the measured gap by 0.5 eV on average, and was usually too wide.", "The remaining notes are on the crystal's structure and ground state.", "Without spin–orbit coupling, a wide gap in r²SCAN+rVV10 of an oxide of Bi is typically within about 10% of the measured edge of absorption.", "With spin–orbit coupling a gap in r²SCAN+rVV10 is usually too narrow, so it needn't be nearer the real one than the gap without."], "caution": "Some of these results are doubtful; see the notes after them.", "structure": {"cell": {"a": 9.117, "c": 12.777}, "sites": [["Sr", "6h", 0.0471, 0.3721, 0.25], ["Bi", "12i", 0.0306, 0.3438, 0.5877], ["B", "4e", 0, 0, 0.1162], ["B", "4f", "1/3", "2/3", 0.0801], ["B", "4f", "1/3", "2/3", 0.6337], ["O", "6h", 0.038, 0.6627, 0.25], ["O", "12i", 0.0295, 0.8663, 0.6153], ["O", "12i", 0.175, 0.5225, 0.0808], ["O", "12i", 0.2023, 0.699, 0.6313]], "relaxed_in": "r²SCAN+rVV10", "starting_structure": "a calculated one from the Materials Project"}, "values": {"refractive_index_at_long_wavelengths": 2.12, "electronic_permittivity": 4.48, "refractive_index_at_589_nm": 2.19, "refractive_index_at_589_nm_by_polarisation": {"across c": 2.22, "along c": 2.13}, "birefringence_at_long_wavelengths": 0.079, "birefringence_at_589_nm": 0.096, "abbe_number": 21, "onset_of_direct_absorption_at_1_per_μm_eV": 4.07, "onset_above_band_gap_eV": 0.15, "onset_of_direct_absorption_at_10_per_μm_eV": 4.08, "direct_absorption_at_589_nm_per_μm": 0, "efficiency_of_an_ideal_solar_cell_0.5_μm_thick_by_direct_absorption_percent": 0.0}, "ground_state": {"method": "r²SCAN+rVV10", "program": "dft", "energy_above_hull_meV_per_atom": 0, "magnetic_order": "none"}, "notes_on_the_results": {"notes": ["Every transition is moved up by 0.69 eV, which makes the least direct gap 4.07 eV, as in HSE06. The band gap in HSE06 is 3.92 eV, and without phonons nothing is absorbed between the two.", "The transition across r²SCAN+rVV10's least direct gap, at M, is allowed: its Kane energy 2|p|²/m is 1.79 eV, as a mean over polarisations (2.7 across c and 0.00 along c).", "The polarisations' onsets lie close together: their spread, from where one reaches 1 per μm to where all do, is 0.03 eV.", "Up to 11 eV, the mean ε₂, smoothed by 0.1 eV, has peaks of 5.8 at 6.6 eV and 5.9 at 7.5 eV.", "Spin–orbit coupling, which is left out, narrows the least direct gap by 0.67 eV, and may move the onsets by as much.", "The remaining notes are on the crystal's structure and ground state.", "The ground state's band edges weren't searched for again with spin–orbit coupling, so its gap with that may be too wide."]}, "run_times": {"this_property": ["HSE06 single point with band energies (72 atoms, 2×2×2 k-mesh, bands at 2 k-points): 30 s on 32 vCPUs (AMD EPYC).", "r²SCAN+rVV10 single point with independent-particle optics (72 atoms, 3×3×3 k-mesh, 496 bands, k·p interpolation between the k-points): 1.9 min on 16 vCPUs (AMD EPYC).", "r²SCAN+rVV10 single point with independent-particle optics (72 atoms, 3×3×3 k-mesh, 1 k-point for the optics, 138 empty bands): 46 s on 16 vCPUs (AMD EPYC).", "Together these used 59 vCPU-minutes."]}}